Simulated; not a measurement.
{"formula": "Zr2Mn2C3", "space_group": "C2/m", "property": "relaxed structure and formation energy", "method": {"name": "r²SCAN", "program": "dft", "known_error": "On magnetic metals in our tests, it missed measured formation enthalpies by 0.08 eV per atom and volumes by 2% on average. Its competing phases and elements may have used any of our builds. Put on one zero, their energies agreed within 0.13 meV per atom in nine of ten, but about one magnetic run in fifty ended in another state."}, "notes": ["A learned potential took the relaxation's first steps, and DFT finished it. No distortion of lower symmetry was looked for, except any that an order of spins or orbitals brings, so the crystal may be unstable against one.", "The hull is built from a list of measured and predicted phases of these elements, in the same method. Most of those were relaxed by a learned potential and then loosely by DFT, which in a few left the potential's cell as it was.", "In our tests the cohesive energies of 22 transition metals missed by 0.4 eV per atom on average, and a compound carries its elements' errors in proportion.", "The states at the Fermi level are averaged over about 0.1 eV.", "A label such as C1 counts that element's sites, in the structure's order.", "Our list of phases has no other structure of this formula, so none was compared.", "A non-collinear magnetic order, of which none was calculated, may be lower.", "r²SCAN can give a metal moments that are too large, or that the real one lacks, and can choose the wrong order."], "caution": "Some of these results are doubtful; see the notes after them.", "values": {"formation_energy_eV_per_atom": -0.45, "energy_above_hull_meV_per_atom": 156, "cohesive_energy_eV_per_atom": 6.26, "band_gap_eV": 0.0, "states_at_fermi_level_per_eV_per_atom": 0.31, "unenhanced_sommerfeld_coefficient_mJ_per_K2_per_mol_of_atoms": 0.74, "density_g_per_cm3": 6.48, "volume_Å3_per_atom": 12.02, "magnetic_order": "antiferromagnetic", "kind_of_order_is_decided_in_this_method": true, "net_moment_μB_per_formula_unit": 0.0, "dimensions_of_bonding": 3, "is_polar": false, "nearest_neighbours_Å": {"Mn–C": 1.96, "Zr–C": 2.27}, "neighbours": {"Zr": "5 C (1 at 2.27, 2 at 2.33 and 2 at 2.39 Å), 7 Mn at 2.88 to 3.26 Å and 6 Zr at 3.19 to 3.58 Å", "Mn": "4 C (1 at 1.96, 2 at 1.97 and 1 at 2.00 Å), 2 Mn at 2.61 Å and 7 Zr at 2.88 to 3.26 Å [2 more Mn at 3.19 Å]", "C1": "2 Mn at 1.96 Å (180° apart) and 4 Zr at 2.33 Å", "C2": "3 Mn (2 at 1.97 and 1 at 2.00 Å) and 3 Zr (1 at 2.27 and 2 at 2.39 Å)"}, "lowest_mixture_of_other_formulas": [{"formula": "ZrC", "space_group": "Fm-3m", "share_of_atoms": 0.571, "formation_energy_eV_per_atom": -1.003, "structure_is_from": "the Materials Project"}, {"formula": "Mn2C", "space_group": "Pnnm", "share_of_atoms": 0.429, "formation_energy_eV_per_atom": -0.077, "structure_is_by_analogy": true}], "energy_above_that_mixture_meV_per_atom": 156}, "structure": {"cell": {"a": 10.512, "b": 3.188, "c": 5.296, "beta": 108.49}, "sites": [["Zr", "4i", 0.3864, 0, 0.6907], ["Mn", "4i", 0.1536, 0, 0.8669], ["C", "2a", 0, 0, 0], ["C", "4i", 0.2703, 0, 0.2485]], "relaxed_in": "r²SCAN", "before_relaxation": {"source": "a calculated one from the Open Quantum Materials Database", "space_group": "C2/m", "cell": {"a": 10.099, "b": 3.23, "c": 5.275, "beta": 106.77}, "sites": [["Zr", "4i", 0.3869, 0, 0.6825], ["Mn", "4i", 0.1574, 0, 0.8793], ["C", "2a", 0, 0, 0], ["C", "4i", 0.2766, 0, 0.2441]]}}, "notes_on_the_results": {"notes": ["Through its 5 C, Zr shares edges with 5 Zr and 3 Mn, and corners with 2 Zr (Zr–C–Zr 180°) and 7 Mn. Through its 4 C, Mn shares edges with 3 Zr and 2 Mn, and corners with 7 Zr and 3 Mn (Mn–C–Mn 108 to 180°).", "The formation energy is relative to ω-Zr (lower in r²SCAN than its usual form), antiferromagnetic δ-Mn (lower in r²SCAN than its usual form) and graphite.", "Against the structure on which the magnetic orders were first compared, the lowest one's relaxation strains the crystal by up to 1.8% and shifts atoms by up to 0.09 Å."]}, "run_times": {"relaxation_and_ground_state": ["The learned potential PET-OMat, first guess at the structure, which DFT may not use (7 atoms): 7 s on 4 vCPUs (AMD EPYC).", "r²SCAN single point, 2 runs (7 atoms): 8 s (120 k-points, spin-polarised) and 10 s (576 k-points, light settings) on 4 vCPUs (Intel Xeon).", "r²SCAN single point, 24 runs (spin-polarised): from 6 s (7 atoms, 525 k-points, light settings) to 47 s (28 atoms, 144 k-points, light settings) on 16 vCPUs, summing to 6.9 min.", "r²SCAN relaxation, 8 runs: from 8 s (7 atoms, 525 k-points, 3 steps) to 42 s (14 atoms, 216 k-points, spin-polarised, 7 steps) on 16 vCPUs (Intel Xeon), summing to 3.5 min.", "r²SCAN single point with band energies (14 atoms, 512 k-points, bands at 393 k-points, spin-polarised): 40 s on 16 vCPUs (Intel Xeon).", "Together these used 3.0 vCPU-hours."]}}